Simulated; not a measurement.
{"formula": "HAsTeO5", "space_group": "P2_1/c", "property": "lattice thermal conductivity", "of": {"temperature_K": 300}, "method": {"name": "the phonons' Boltzmann equation with three-phonon, four-phonon and isotope scattering, and wave-like tunnelling between branches, on forces from r²SCAN+rVV10", "program": "The DFT code, phono3py 4.13 and FourPhonon 1.3, with our own scripts for the force constants", "known_error": "Our test against measurement left out runs that failed such a check."}, "notes": ["The crystal is taken as perfectly ordered, and any mixing of its elements on one kind of site, as in a solid solution, would usually lower the conductivity, and greatly if their masses differ widely.", "Wavevectors q are in the reciprocal axes of the conventional cell.", "The values leave out spin–orbit coupling.", "The remaining notes are on the crystal's structure and ground state.", "The gap in r²SCAN+rVV10 is typically 20 to 30% too narrow, by our tests."], "caution": "Some of these results are doubtful; see the notes after them.", "structure": {"cell": {"a": 6.237, "b": 4.695, "c": 13.865, "beta": 93.67}, "sites": [["H", "4e", 0.2519, 0.1035, 0.4442], ["As", "4e", 0.1462, 0.6644, 0.3863], ["Te", "4e", 0.3574, 0.6498, 0.6763], ["O", "4e", 0.1065, 0.0723, 0.0937], ["O", "4e", 0.1364, 0.6719, 0.7751], ["O", "4e", 0.2349, 0.5937, 0.9716], ["O", "4e", 0.3155, 0.1123, 0.8964], ["O", "4e", 0.4327, 0.229, 0.2116]], "relaxed_in": "r²SCAN+rVV10", "starting_structure": "a calculated one from the Materials Project"}, "values": {"conductivity_W_per_m_K": null}, "ground_state": {"method": "r²SCAN+rVV10", "program": "dft", "energy_above_hull_meV_per_atom": 0, "magnetic_order": "none"}, "notes_on_the_results": {"notes": ["The conductivity isn't settled, since much of the heat would pass by tunnelling between modes, which this method overestimates in a crystal of weakly bound layers, chains or molecules.", "The solution itself came to 1.46 W/(m K), as a mean over directions. That and the figures below may be far off, and count as no values. The force constants were fitted to the forces in 70 randomly displaced supercells, with Born charges found by perturbation theory with r²SCAN.", "By direction, the solution came to 1.83 W/(m K) along a, 1.61 along b and 0.92 along c. The lowest isn't settled, since much of it is tunnelling between modes, which this method overestimates across weakly bound layers or chains.", "The heat capacity is 2.19 MJ/(m³ K). In displacements as large as classical thermal motion's, the cubic forces are 16% of the harmonic ones. The strongest bonds set that figure, which says little of a loosely held atom. Over all the modes, most of which carry little heat, the phonons' widths are on average 5.6% of their frequencies, and would be 2.4% without four-phonon scattering. Four-phonon collisions make 38% of the scattering of those that carry the heat.", "Half of the heat is carried by phonons below 42 cm⁻¹, and nine tenths below 293, in a spectrum that reaches 2950 and whose widest gap runs from 1200 to 2847. Half is carried by free paths of over 9.4 nm, in modes that hold 0.97% of the heat capacity. Half is carried by phonons that are faster than 1.9 km/s, and half by those that live longer than 4.8 ps. These medians follow whichever modes still carry the heat, so more scattering can raise them.", "By frequency, in steps of 50 cm⁻¹ from zero, the shares of the heat are 59, 15, 6, 5, 4, 2, 3, 1 and 1%, with 4% above 450. By branch, counted from the lowest at each wavevector, the first 6 carry 18, 19, 15, 6, 10 and 4%, and the other 90 together 28%.", "These are the 8 modes with the largest shares of the heat on this mesh of 189 wavevectors, each with its number of equivalent wavevectors, its frequency, speed and lifetime, and their joint share: branch 3 at q = (1/7, 0, 0), ×2, 30 cm⁻¹, 3.9 km/s, 16 ps, 4.6%; branch 1 at q = (0, 0, 1/3), ×2, 17 cm⁻¹, 1.9 km/s, 43 ps, 3.4%; branch 3 at q = (0, 1/9, 0), ×2, 32 cm⁻¹, 3.5 km/s, 10 ps, 2.6%; branch 2 at q = (1/7, 0, 0), ×2, 16 cm⁻¹, 2.3 km/s, 25 ps, 2.4%; branch 3 at q = (0, 0, 1/3), ×2, 27 cm⁻¹, 2.2 km/s, 21 ps, 2.4%; branch 2 at q = (0, 1/9, 1/3), ×4, 27 cm⁻¹, 2.3 km/s, 13 ps, 2.3%; branch 2 at q = (0, 1/9, 0), ×2, 17 cm⁻¹, 2.2 km/s, 23 ps, 2.2%; branch 2 at q = (1/7, 1/9, 0), ×4, 27 cm⁻¹, 2.6 km/s, 9.1 ps, 2.0%. The modes nearest Γ also stand for the longer waves that the mesh misses, so their shares, and those of the lowest frequencies, depend on the mesh. The four-phonon rates are sampled at random, so the lifetime and share of a mode that is scattered mostly that way can be far off.", "It would be 57% higher without four-phonon scattering, the same with one isotope of each element, and the same by relaxation times, which treat every collision as resisting the flow. Tunnelling between modes gives 31% of it, or 0.45 W/(m K), which is left out of the shares of the heat above. Our own correction for the longest sound waves, which phono3py's mesh samples poorly, gives 11% of the conductivity. In grains of 100 nm, whose walls scatter every phonon, it is 1.29 W/(m K), or 88% as much. That includes 0.45 W/(m K) of tunnelling, which was calculated again with the walls' scattering added to the modes' widths. Of the heat in those grains, tunnelling aside, half is carried below 48 cm⁻¹ and nine tenths below 317, and the lowest three branches carry 45%. Tunnelling isn't calculated again for the mean values without four-phonon scattering and with one isotope of each element, but is held at 0.45 W/(m K).", "By the fitted force constants, the lowest optical mode at Γ is 34 cm⁻¹, moving the atoms mostly along a, with 55% of its kinetic energy on Te, 22% on O and 22% on As; and the lowest mode of the waves that double the cell, at q = (0, 0, 1/2), is 22 cm⁻¹, with 50% of its kinetic energy on Te, 26% on O and 24% on As. Under 40 cm⁻¹ the fit can be off by tens of cm⁻¹, and can hide a weak instability. A mode can be low because its atoms are heavy, so these shares needn't show which atom is held most loosely.", "At 300 K its phonons are strongly damped. Heat then also shifts their frequencies, which is left out, and can change the value by a third or more. The widths and the four-phonon share may be too high, and the conductivity too low, since the crystal has stiff bonds, with phonons up to 2950 cm⁻¹, and where such bonds swing, as in a molecular ion, this method can overstate four-phonon scattering. Hydrogen's zero-point motion is large, and its effect on the force constants is left out. In our test, r²SCAN gave LiH 1.5 times its measured conductivity, and NaH 3 times a pressed pellet's.", "A separate calculation of its harmonic spectrum, by frozen waves, found no imaginary mode at its own wavevectors.", "The remaining notes are on the crystal's structure and ground state.", "Learned potentials relaxed some other structures of this formula and put them higher, and DFT didn't calculate them, so one may still be lower."]}, "run_times": {"this_property": ["Drawing of randomly displaced supercells: 3 s on 4 vCPUs (AMD EPYC).", "r²SCAN+rVV10 single point, 74 runs: from 6 s (96 atoms, 3 k-points) to 25 s (96 atoms, 12 k-points) on 16 vCPUs, summing to 14 min.", "r²SCAN DFPT permittivity and Born charges with their ground state (32 atoms, 24 k-points, further k-points of its own for the field's response): 19 s on 16 vCPUs (AMD EPYC).", "phono3py and FourPhonon, phonon Boltzmann transport with three-phonon scattering and randomly sampled four-phonon processes, after a fit of force constants to given forces (32 atoms, 189 three-phonon q-points): 11 min on 16 vCPUs (AMD EPYC).", "Together these used 6.8 vCPU-hours."]}}